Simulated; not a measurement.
{"formula": "Mn2CrO4", "space_group": "P-1", "property": "refractive index and optical absorption", "method": {"name": "r²SCAN+U by independent particles, moved to HSE06's gap, without excitons, local fields, phonons or spin–orbit coupling", "program": "dft", "known_error": "We have no test on magnets, and in our tests on 54 other crystals with direct gaps over 1.2 eV, it missed the refractive index measured below the gap by 3% on average."}, "notes": ["The onsets share the error of HSE06's gap. In our tests on 44 magnetic insulators of 3d metals, HSE06 missed the measured gap, mostly an edge of absorption, by 0.7 eV on average, and was usually too wide.", "Coordinates of k are in the reciprocal axes of the conventional cell.", "The remaining notes are on the crystal's structure and ground state.", "In our tests on oxides, the gap in r²SCAN with a U missed measured ones by 0.5 eV on average, and was about as often too wide as too narrow.", "r²SCAN+U can choose the wrong magnetic order, or give one to a crystal that really has none."], "caution": "Some of these results are doubtful; see the notes after them.", "structure": {"cell": {"a": 5.924, "b": 5.931, "c": 10.344, "alpha": 76.05, "beta": 75.25, "gamma": 61.91}, "sites": [["Mn", "1a", 0, 0, 0], ["Mn", "1b", 0, 0, 0.5], ["Mn", "2i", 0.0625, 0.567, 0.3097], ["Mn", "2i", 0.2686, 0.7326, 0.7498], ["Mn", "2i", 0.4235, 0.9455, 0.1903], ["Cr", "1c", 0, 0.5, 0], ["Cr", "1e", 0.5, 0.5, 0], ["Cr", "1f", 0.5, 0, 0.5], ["Cr", "1h", 0.5, 0.5, 0.5], ["O", "2i", 0.0775, 0.1573, 0.1183], ["O", "2i", 0.1341, 0.6492, 0.102], ["O", "2i", 0.1463, 0.0996, 0.6103], ["O", "2i", 0.1634, 0.6228, 0.6267], ["O", "2i", 0.354, 0.3842, 0.8919], ["O", "2i", 0.361, 0.8572, 0.3974], ["O", "2i", 0.3861, 0.8307, 0.8725], ["O", "2i", 0.4022, 0.3447, 0.3847]], "relaxed_in": "r²SCAN+U (U = 1.7 eV on Mn and 1 eV on Cr)", "starting_structure": "a calculated one from the Materials Project"}, "values": {"refractive_index_at_long_wavelengths": 2.17, "electronic_permittivity": 4.71, "refractive_index_at_589_nm": 2.29, "refractive_index_at_589_nm_by_polarisation": {"at 42° from a": 2.23, "at 43° from b": 2.27, "at 35° from c": 2.37}, "birefringence_at_long_wavelengths": 0.107, "birefringence_at_589_nm": 0.138, "abbe_number": null, "onset_of_direct_absorption_at_1_per_μm_eV": 2.51, "onset_above_band_gap_eV": 0.2, "onset_of_direct_absorption_at_10_per_μm_eV": 3.26, "direct_absorption_at_589_nm_per_μm": 0, "efficiency_of_an_ideal_solar_cell_0.5_μm_thick_by_direct_absorption_percent": 11.9}, "ground_state": {"method": "r²SCAN+U", "program": "dft", "energy_above_hull_meV_per_atom": 12, "magnetic_order": "ferrimagnetic"}, "notes_on_the_results": {"notes": ["Every transition is moved up by 1.31 eV, which makes the least direct gap 2.31 eV, as in HSE06. That is also its band gap.", "The transition across r²SCAN+U's least direct gap, at the zone-boundary point k = (0.5, 0.5, 0), is forbidden or nearly so: its Kane energy 2|p|²/m is under 0.01 eV. The first transition at that point whose mean Kane energy is 1 eV or more lies 2.65 eV higher.", "Some polarisation reaches 1 per μm at 2.42 eV, and at 2.74 eV all of them do, a spread of 0.32 eV. The first polarisation lies at 56° from c and the last at 37° from a, 84° apart.", "Up to 9 eV, the mean ε₂, smoothed by 0.1 eV, has a peak of 2.2 at 3.7 eV.", "The mean index rises by 0.1614 from 656 to 486 nm, for an Abbe number of 8.0, which doesn't count, since the crystal absorbs at or near those wavelengths.", "Sunlight (AM1.5G) offers 8.8 mA/cm² above the band gap of 2.31 eV, of which a film 500 nm thick on a mirror, with no reflection at its front, absorbs 6.5. With only the radiative loss of a perfect absorber with that gap, a film's efficiency would be 11.9%. That is as uncertain as the absorption near the edge.", "The shift exceeds the gap that it corrects, so the strength of the absorption near the edge is uncertain. Where that absorption is strong, the index is uncertain too, even at long wavelengths. In a magnet one shift for all transitions is crude, and those within an ion's own shell, which colour many such crystals, are missing.", "The remaining notes are on the crystal's structure and ground state.", "Its opposed Mn and Cr moments are equal, as in an antiferromagnet, and it counts as ferrimagnetic only because no symmetry relates their sites."]}, "run_times": {"this_property": ["HSE06 single point with band energies (28 atoms, 24 k-points, bands at 5 k-points, spin-polarised): 93 s on 16 vCPUs (AMD EPYC).", "r²SCAN+U single point with independent-particle optics (28 atoms, 140 k-points, 70-point k-mesh for the optics, 268 bands, k·p interpolation between the k-points, spin-polarised): 2.4 min on 16 vCPUs (AMD EPYC).", "r²SCAN+U single point with independent-particle optics (28 atoms, 140 k-points, 1 k-point for the optics, 95 empty bands, spin-polarised): 2.1 min on 16 vCPUs (AMD EPYC).", "Together these used 97 vCPU-minutes."]}}